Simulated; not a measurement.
{"formula": "BaSc2F8", "space_group": "C2", "property": "second-order optical susceptibility", "method": {"name": "r²SCAN perturbation theory to third order, for the electrons at low frequency with the ions held", "program": "The DFT code, with our own scripts for the figures over directions", "known_error": "In our tests on 17 crystals with gaps over 1.5 eV in r²SCAN, a main entry was typically 15% from the one measured with infrared light and at worst 3 times it, in NaNO₂, and small entries were far rougher."}, "notes": ["The response has local fields but no excitons, and keeps r²SCAN's own gap, which is about 7.1 eV on its k-mesh, though a mesh can miss the band edges.", "d is half of χ⁽²⁾, in Voigt's notation with x along a, y along b and z normal to both. Symmetry, and Kleinman's at low frequency, gives the entries that aren't listed, and all change sign in the inverted crystal.", "A powder's d is Kurtz and Perry's root mean square over orientations, which ignores phase matching. The largest d is a size, without its sign.", "Miller's ratio is the powder's d over the cube of the mean linear susceptibility.", "The remaining notes are on the crystal's structure and ground state.", "The gap of a halide in r²SCAN is typically 25 to 35% too narrow, by our tests."], "caution": "The crystal's structure or ground state is in some doubt; see the notes after the results.", "values": {"powder_d_pm_per_V": 0.41, "largest_d_with_pump_and_harmonic_polarised_alike_pm_per_V": 0.63, "light_polarised_for_that_d": "along b", "d_pm_per_V": {"d22": 0.63, "d23": -0.37, "d14": 0.31, "d16": -0.1}, "refractive_indices_for_light_polarised": {"at θ = 27° from z and φ = 0° from x": 1.515, "along b": 1.521, "at θ = 63° from z and φ = 180° from x": 1.541}, "miller_ratio_pm_per_V": 0.175}, "structure": {"cell": {"a": 14.132, "b": 4.801, "c": 4.908, "beta": 100.45}, "sites": [["Ba", "2a", 0, 0, 0], ["Sc", "4c", 0.1909, 0.6351, 0.7115], ["F", "4c", 0.0836, 0.4651, 0.8593], ["F", "4c", 0.0965, 0.8905, 0.5067], ["F", "4c", 0.2002, 0.3684, 0.4047], ["F", "4c", 0.2013, 0.9147, 0.0374]], "relaxed_in": "r²SCAN", "starting_structure": "a calculated one from the Alexandria database"}, "ground_state": {"method": "r²SCAN", "program": "dft", "energy_above_hull_meV_per_atom": 23, "magnetic_order": "none"}, "notes_on_the_results": {"notes": ["The remaining notes are on the crystal's structure and ground state.", "Another structure of this formula, one built by analogy with a form of BaY₂F₈, in space group C2/m, lies 7 meV per atom below the crystal."]}, "run_times": {"this_property": ["r²SCAN DFPT Raman tensors and χ⁽²⁾ with their ground state (11 atoms, 20 k-points, 50-point k-mesh for the density and further k-points of its own for the field's response): 25 s on 16 vCPUs (Intel Xeon)."]}}